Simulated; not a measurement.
{"formula": "TiFe4In", "space_group": "F-43m", "property": "magnetic moments under pressure", "method": {"name": "r²SCAN, from cells of slightly less and more volume with the shape and atoms relaxed, at 0 K", "program": "dft", "known_error": "In our tests of r²SCAN on three strongly magnetic metals, the net moment's fall with pressure was within 12% of the measured one in two of them, but three times too small in YFe₂, and in 29 crystals whose d ln m/d ln V was 1 or more, another meta-GGA found no magnetic order in half, and typically differed by a factor of two in the rest."}, "notes": ["The remaining notes are on the crystal's structure and ground state.", "r²SCAN puts the magnetic metals Cr, Fe and Co too low in energy beside many of their compounds, so one that has been made can seem unstable, most of all where that element is among its competing phases.", "r²SCAN can give a metal moments that are too large, or that the real one lacks, and can choose the wrong order."], "values": {"log_moment_slope_with_log_volume": 1.17, "hydrostatic_bulk_modulus_GPa": 124}, "structure": {"cell": {"a": 6.919}, "sites": [["Ti", "4a", 0, 0, 0], ["Fe", "16e", 0.6254, 0.6254, 0.6254], ["In", "4c", 0.25, 0.25, 0.25]], "relaxed_in": "r²SCAN", "starting_structure": "a calculated one from the Alexandria database"}, "ground_state": {"method": "r²SCAN", "program": "dft", "energy_above_hull_meV_per_atom": 30, "magnetic_order": "ferrimagnetic"}, "notes_on_the_results": {"notes": ["With 2% less and more volume (steps of 0.02 in ln V), and the shape and atoms relaxed, in the same magnetic order, the pressure changes by +2.64 and −2.33 GPa, which is a bulk modulus of 124 GPa.", "The integral of the spin density's size, which is 2.07 μB per atom, changes by −2.35% when squeezed and by +2.33% when stretched, so d ln m/d ln V is 1.17. The net moment changes by −0.150 and +0.179 μB per formula unit."]}, "run_times": {"this_property": ["r²SCAN relaxation in a fixed cell, 3 runs (6 atoms, 10×10×10 k-mesh, spin-polarised): from 10 s to 11 s (both of those: 3 steps) on 16 vCPUs, summing to 32 s."]}}